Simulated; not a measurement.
{"formula": "Rb3BaMg2H9", "space_group": "P-3m1", "property": "band gap", "method": {"name": "HSE06, without phonons or spin–orbit coupling, but for the values that name the coupling", "program": "dft", "known_error": "In our tests on 150 semiconductors to which it gave 1 to 4 eV, HSE06 missed the measured gap by 0.3 eV on average, and was up to about 1 eV too narrow in ionic ones."}, "structure": {"cell": {"a": 6.107, "c": 8.023}, "sites": [["Rb", "1a", 0, 0, 0], ["Rb", "2d", "1/3", "2/3", 0.2841], ["Ba", "1b", 0, 0, 0.5], ["Mg", "2d", "1/3", "2/3", 0.8452], ["H", "3e", 0.5, 0, 0], ["H", "6i", 0.1812, 0.8188, 0.7096]], "relaxed_in": "r²SCAN", "starting_structure": "a calculated one from the Alexandria database"}, "values": {"band_gap_eV": 3.39, "gap_type": "direct", "valence_top_at": "M", "conduction_bottom_at": "M", "least_direct_gap_eV": 3.39, "band_gap_with_spin_orbit_eV": 3.38}, "ground_state": {"method": "r²SCAN", "program": "dft", "energy_above_hull_meV_per_atom": 73, "band_gap_eV": 2.84, "magnetic_order": "none"}, "notes_on_the_results": {"notes": ["The gap with spin–orbit coupling is HSE06's, less the 0.01 eV that the coupling takes from the gap in r²SCAN on this structure."]}, "run_times": {"this_property": ["HSE06 single point with band energies (15 atoms, 36 k-points, bands at 4 k-points): 17 s on 16 vCPUs (Intel Xeon).", "r²SCAN+SOC single point with band energies (15 atoms, 36 k-points, with a search for the band edges over many further k-points): 9 s on 16 vCPUs (Intel Xeon).", "Together these used 6.9 vCPU-minutes.", "Of these, the runs added for a study of the band edges with spin–orbit coupling (methods run: r²SCAN+SOC) used 2.4 vCPU-minutes.", "A calculation may also rest on runs that weren't added for it."]}}